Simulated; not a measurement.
{"series": "Pt*, on the clean faces of conductors", "what_changes": "the face", "about": "These values are gathered from the members' own records, and the series may have further members that aren't given here. A pair of members is compared in the methods that have both. The methods disagree on it if two put it in opposite orders, each by more than any stated margin, and it's otherwise too close to tell if one is within that margin. Signs are counted likewise. A percentage is null where the mean size is within the margin. Agreement between methods doesn't show that they're right.", "quantities": [{"quantity": "the energy of Pt(solid) → Pt*, in eV", "methods_and_checks": ["Plane-wave PAW DFT. rev-vdW-DF2 made the structures and vibrations, from starts that learned potentials proposed, and r²SCAN+rVV10, optB88-vdW and RPBE are single points on those structures. optB88-vdW is close kin to rev-vdW-DF2, so their agreement shows little, and RPBE has no dispersion, so it binds large fragments too weakly. A star marks what is adsorbed. Each fragment is alone in its cell on a clean face, where a film that grows is crowded and rough. Energies are electronic, with no zero-point energy unless they say so. Against 9 binding energies of H, O and small molecules on Ru, Rh and Ir, derived from measurements, the mean absolute error was 0.33 eV (29% of the mean size) in rev-vdW-DF2, 0.49 (43%) in r²SCAN+rVV10, 0.33 (29%) in optB88-vdW and 0.29 (25%) in RPBE. In rev-vdW-DF2, all of them were too strong. RPBE's error is mostly that of NH₃ and two alkanes, which it binds too weakly or not at all. In rev-vdW-DF2, 7 differences between them of over 0.2 eV (0.61 on average) were 25% off, and 100% had the right sign. So rev-vdW-DF2 missed our pass mark (0.2 eV and 25%, with differences under 50% off and 85% right in sign). Trends between faces are barely tested. No measured case had a halogen, a precursor or a large ligand, or was on Mo or a compound."], "members": [{"member": "Pt(111)", "rev-vdW-DF2": 1.16, "r²SCAN+rVV10": 1.13, "optB88-vdW": 1.11, "RPBE": 1.03}, {"member": "PtSi(011)", "rev-vdW-DF2": 0.51, "r²SCAN+rVV10": 0.51, "optB88-vdW": 0.49, "RPBE": 0.42}], "agreement": {"margin": 0.05, "all methods but RPBE": {"on_each_member's_sign": {"agree": 2, "disagree": 0}, "on_each_pair's_order": {"agree": 1, "disagree": 0}}, "all methods": {"on_each_member's_sign": {"agree": 2, "disagree": 0}, "on_each_pair's_order": {"agree": 1, "disagree": 0}}, "r²SCAN+rVV10 against rev-vdW-DF2": {"on_each_member's_sign": {"agree": 2, "disagree": 0}, "on_each_pair's_order": {"agree": 1, "disagree": 0}, "mean_difference": -0.015, "mean_absolute_difference_as_percent_of_the_mean_size": 1.8, "mean_absolute_difference_in_changes_between_members_as_percent_of_their_mean_size": 4.6}, "optB88-vdW against rev-vdW-DF2": {"on_each_member's_sign": {"agree": 2, "disagree": 0}, "on_each_pair's_order": {"agree": 1, "disagree": 0}, "mean_difference": -0.035, "mean_absolute_difference_as_percent_of_the_mean_size": 4.2, "mean_absolute_difference_in_changes_between_members_as_percent_of_their_mean_size": 4.6}, "RPBE against rev-vdW-DF2": {"on_each_member's_sign": {"agree": 2, "disagree": 0}, "on_each_pair's_order": {"agree": 1, "disagree": 0}, "mean_difference": -0.11, "mean_absolute_difference_as_percent_of_the_mean_size": 13.2, "mean_absolute_difference_in_changes_between_members_as_percent_of_their_mean_size": 6.2}}}]}